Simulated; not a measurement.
{"formula": "Hf2NbTe2", "space_group": "I4/mmm", "property": "phonon-limited electrical resistivity", "method": {"name": "Harmonic phonons and their coupling to the electrons by linear response in r²SCAN, without spin–orbit coupling, and then the Boltzmann equation, whose result our own script scales to the converged plasma energy", "program": "dft", "known_error": "In our tests it gave 0.35 to 1.6 times the measured resistivities of 37 compounds, and typically 0.85 times."}, "notes": ["The mesh of phonons stands for a supercell 16 Å wide. The electrons' smearing of 0.4 eV, with which the phonons were calculated, can hide a weak charge-density wave. For the sums over the Fermi surface, the phonons and their coupling were interpolated onto a much denser mesh.", "The resistivity that is given without an axis is the inverse of the conductivity's mean over directions, the mean free path is a mean too, and the plasma energy a root mean square.", "In our tests on 20 superconductors, λ in r²SCAN was typically 1.5 times the value inferred from experiment."], "caution": "Some of these results are doubtful; see the notes after them.", "values": {"resistivity_300K_microohm_cm": 39, "resistivity_by_axis_300K_microohm_cm": {"a": 28, "c": 190}, "resistivity_rise_300K_percent_per_K": 0.35, "resistivity_77K_microohm_cm": 6.8, "resistivity_of_8nm_wire_along_best_of_three_axes_300K_microohm_cm": 41, "current_weighted_mean_free_path_300K_nm": 5.9, "drude_lifetime_300K_fs": 10, "electronic_thermal_conductivity_by_wiedemann_franz_300K_W_per_m_K": 19, "plasma_energy_eV": 3.5, "plasma_energy_by_axis_eV": {"a": 4.2, "c": 1.5}, "root_mean_square_fermi_speed_1e6_m_per_s": 0.52, "states_of_both_spins_at_fermi_level_per_eV_per_atom": 0.45, "electron_phonon_coupling_lambda": 0.38, "transport_electron_phonon_coupling": 0.41, "phonon_energy_below_which_half_of_the_transport_coupling_lies_meV": 16, "phonon_energy_below_which_half_of_the_resistivity_at_77K_lies_meV": 13}, "structure": {"cell": {"a": 3.646, "c": 18.064}, "sites": [["Hf", "4e", 0, 0, 0.4122], ["Nb", "2a", 0, 0, 0], ["Te", "4e", 0, 0, 0.1648]], "relaxed_in": "r²SCAN+rVV10", "starting_structure": "a calculated one from the Open Quantum Materials Database"}, "ground_state": {"method": "r²SCAN+rVV10", "program": "dft", "energy_above_hull_meV_per_atom": 0, "magnetic_order": "none"}, "notes_on_the_results": {"notes": ["The values aren't for the structure given, but for the one to which it relaxes again in r²SCAN without dispersion forces, where its volume is 3.6% larger and its cell's proportions change by 3%.", "In μΩ cm, the resistivity is 1207 times the transport coupling, λ_tr, over the square of the plasma energy in eV, times 0.97 for how fully 300 K excites the phonons, and times 1.01 for the rest: the current favours the states that scatter least, and the bands change within kT of the Fermi level. The rise with temperature and the value at 77 K are by Ziman's formula, which at 77 K lay 10 to 80% above the full Boltzmann equation in our tests.", "The wire is a square one along a, the best of three directions at right angles, whose walls scatter every electron diffusely. Wires in other directions may differ: in our two tests on cubic metals, they gave up to 7% more in NiAl, and about twice as much in ReO₃.", "The mean free path isn't scaled to the converged plasma energy, and its convergence with the mesh for the Fermi surface wasn't checked. With an eighth of the points on the mesh for the Fermi surface, the resistivity comes out within 1%, and the wire's differs by under 1%. The full mesh's density of states is within 3% of the converged one. The phonons' own mesh wasn't refined. The phonons were calculated directly at none of the wavevectors that would double the primitive cell, so an instability there could be missed."]}, "run_times": {"this_property": ["r²SCAN single point (5 atoms, 100 k-points): 4 s on 4 vCPUs (Intel Xeon 6975P-C).", "r²SCAN relaxation, 2 runs (5 atoms): 11 s (800 k-points, 4 steps) and 12 s (324 k-points, 6 steps) on 4 vCPUs.", "r²SCAN DFPT electron–phonon coupling with its ground state, Boltzmann resistivity and Eliashberg equations (5 atoms, 200 k-points, 25-point q-mesh, 5,400-point fine k- and q-mesh): 8.2 min on 60 vCPUs (Intel Xeon).", "Together these used 8.2 vCPU-hours."]}}